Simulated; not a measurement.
{"formula": "Ti(SeO3)2", "space_group": "P2_1/c", "property": "point defect", "of": {"defect": "N on O's site", "site": ["O", "4e", 0.26, 0.1615, 0.1715]}, "method": {"name": "HSE06 supercell at one k-point, with the atoms held where r²SCAN left them after a search in PBEsol, and corrected for its size", "program": "VASP 6.6.1, with our DFT code for the band gap and the permittivities, and pydefect 0.10.1 for the correction", "known_error": "Only two deep acceptors' levels were checked, which were 0.06 and 0.13 eV deeper than measured."}, "notes": ["In such a compound of Ti, HSE06's gap may be too wide as well as too narrow, and the levels' depths err with it.", "The remaining notes are on the crystal's structure and ground state.", "The gap in r²SCAN is typically 20 to 30% too narrow, by our tests."], "caution": "Some of these results are doubtful; see the notes after them.", "values": {"host_band_gap_eV": 4.03, "stable_charges": [3, -1], "further_charges_may_be_stable": true, "transition_levels": [{"charges": "+3/-1", "above_valence_band_eV": 1.89, "below_conduction_band_eV": 2.13}]}, "structure": {"cell": {"a": 4.772, "b": 8.333, "c": 6.846, "beta": 110.92}, "sites": [["Ti", "2a", 0, 0, 0], ["Se", "4e", 0.3655, 0.1419, 0.6786], ["O", "4e", 0.1003, 0.053, 0.7526], ["O", "4e", 0.26, 0.1615, 0.1715], ["O", "4e", 0.3342, 0.6538, 0.5931]], "relaxed_in": "r²SCAN", "starting_structure": "a measured one from the Crystallography Open Database"}, "ground_state": {"method": "r²SCAN", "program": "our DFT code", "energy_above_hull_meV_per_atom": 0, "magnetic_order": "none"}, "notes_on_the_results": {"notes": ["Charges from +3 to −1 were calculated, in a supercell of 54 atoms whose images lie 9.6 Å apart. There, at one mean-value k-point, away from Γ, VASP relaxed 16 defect structures with PBEsol, and then, with r²SCAN, the best at each charge that the defect held. A relaxation stops, often at its first step in the second functional, once it is predicted to gain under 4 meV more in the first or 8 meV in the second, and that gain is counted. One that runs out of steps may have up to 50 meV left. The size correction (after Kumagai and Oba) uses a static permittivity of 20 to 33 by axis. Of three sites it is on the one that is lowest at a charge of −1, by 0.08 and 0.12 eV in PBEsol. Its other charges were started only there, and on another site its levels may differ.", "VASP then ran HSE06 on five of the defect's structures and on the perfect cell, with the atoms held. Those are the states that were stable in r²SCAN or might become so, and the hybrid hasn't tested any other charge. The valence-band top is the perfect cell's highest level, moved by r²SCAN's step from its k-point to the true top, and the gap of 4.0 eV is HSE06's by our DFT code.", "As the Fermi level rises through the gap, the defect's charge goes from +3 to −1. (+3/−1) lies 1.89 eV above the valence-band top and 2.13 eV below the conduction-band bottom. It takes more than one electron at once (negative U), and there the charge +2 lies 0.17 eV higher, +1 lies 0.77 eV higher and 0 lies 0.14 eV higher.", "Counting from the valence-band top, the study from r²SCAN's energies, in the same gap, has (+3/−1) at 1.80 eV.", "At a charge of −1, it has 1 Se at 1.70 Å and 1 Ti at 1.82 Å, where O had 1 Se at 1.71 Å and 1 Ti at 1.92 Å. At a charge of +3, it has 1 O at 1.17 Å, where O had 1 Se at 1.71 Å and 1 Ti at 1.92 Å, and lies 0.5 Å off the site, and one O atom has moved 1.4 Å towards the defect's site.", "At a charge of +3, HSE06 leaves a force of 1.0 eV/Å, net of any in the perfect cell, on an atom, so that state might gain up to some tenths of an eV by relaxing.", "At a charge of +3 at least one starting structure didn't settle, or rearranged the whole cell, and is left out.", "No charge more positive than +3 was calculated, though it may reach one, so a level may be missing. Only the nearest neighbours are listed, so longer bonds may be left out."]}, "run_times": {"this_property": ["Our DFT code, r²SCAN single point (18 atoms, 40 k-points): 12 s on 4 vCPUs (AMD EPYC).", "Our DFT code, HSE06 single point with band energies (18 atoms, 40 k-points, bands at 5 k-points): 81 s on 16 vCPUs (AMD EPYC).", "Our DFT code, r²SCAN single point with band energies (18 atoms, 90 k-points, bands at 4 k-points): 23 s on 4 vCPUs (Intel Xeon).", "Our DFT code, r²SCAN DFPT Γ-point phonons, permittivity and Born charges with their ground state (18 atoms, 60 k-points, further k-points of its own for the field's response): 32 s on 16 vCPUs (AMD EPYC).", "pydefect, finite-size charge corrections, 21 runs: 2 to 3 s each on 4 vCPUs, summing to 47 s.", "Its runs, timed or not, include those on the perfect crystal, and the semilocal search for the defect's structures."]}}